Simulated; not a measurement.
{"formula": "Ge3N4", "space_group": "Fd-3m", "property": "relaxed structure and ground state", "method": {"name": "vdW-DF-cx", "program": "VASP 6.6.1", "in_general": "The crystal is relaxed with density functional theory in VASP, a plane-wave PAW code, using vdW-DF-cx, a nonlocal van der Waals functional, with spin. DFT starts from a learned potential's guess (PET-MAD or PET-OMat) where that lies near the starting structure, and from the starting structure too where the guess goes far. A few collinear magnetic orders are tried wherever a moment survives, and the relaxation keeps the starting symmetry unless such an order lowers it. All this is at 0 K, for perfectly ordered crystals, without zero-point energy, spin–orbit coupling or a Hubbard U. VASP gives the energies, forces and stresses, and our own optimiser moves the atoms and the cell, with the stress corrected for the finite cutoff."}, "values": {"volume_Å3_per_atom": 10.0, "density_g_per_cm3": 6.5, "formation_energy_eV_per_atom": -0.132, "band_gap_eV": 2.14, "least_direct_gap_eV": 2.16, "magnetic_order": "none"}, "structure": {"origin_choice": 2, "cell": {"a": 8.243}, "sites": [["Ge", "8a", 0.125, 0.125, 0.125], ["Ge", "16d", 0.5, 0.5, 0.5], ["N", "32e", 0.2581, 0.2581, 0.2581]], "relaxed_in": "vdW-DF-cx", "starting_structure": "a calculated one from the Materials Project", "before_relaxation": {"space_group": "Fd-3m", "origin_choice": 2, "cell": {"a": 8.312}, "sites": [["Ge", "8a", 0.125, 0.125, 0.125], ["Ge", "16d", 0.5, 0.5, 0.5], ["N", "32e", 0.2582, 0.2582, 0.2582]]}}, "notes_on_the_results": {"notes": ["Relaxed Ge₃N₄: space group Fd-3m, 14 atoms in the primitive cell, 10.00 Å³ per atom, 6.50 g/cm³", "Neighbours: Ge1 has 4 N at 1.90 Å [GeN₄ tetrahedron]. Ge2 has 6 N at 2.00 Å [GeN₆ octahedron, angles 86 to 94°]. N has 4 Ge (1 at 1.90 and 3 at 2.00 Å). The shortest Ge–Ge distance is 2.91 Å.", "Formation energy: −0.132 eV per atom, from Ge (space group Fd-3m) and N₂ molecules.", "Magnetism: no moments survive from a start with parallel spins.", "Band gap (vdW-DF-cx): 2.14 eV, indirect, from a point near k = (0.57, 0.57, 0) to Γ. The least direct gap is 2.16 eV, at Γ. Here k is in the reciprocal axes of the conventional cell."]}, "run_times": {"this_calculation": ["VASP, vdW-DF-cx single point, 2 runs (14 atoms): 50 s (5×5×5 k-mesh) and 53 s (4×4×4 k-mesh, spin-polarised, light settings) on 16 vCPUs (AMD EPYC).", "The learned potential PET-OMat, finite-difference Hessian to precondition DFT's relaxation (14 atoms): 9 s on 4 vCPUs (AMD EPYC).", "VASP, vdW-DF-cx relaxation (14 atoms, 4×4×4 k-mesh, 3 steps): 1.9 min on 16 vCPUs (AMD EPYC).", "VASP, vdW-DF-cx single point with band energies (14 atoms, 4×4×4 k-mesh, bands at 41 k-points): 1.7 min on 16 vCPUs (Intel Xeon).", "Together these used 87 vCPU-minutes."]}}